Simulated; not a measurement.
{"formula": "Y3CuSe6", "space_group": "P2_1/m", "property": "spin–orbit splittings at the band edges", "method": {"name": "r²SCAN with spin–orbit coupling", "program": "dft", "known_error": "In our tests on 11 semiconductors with no atom heavier than tellurium, r²SCAN's split-off energies were typically 5% under the measured ones (in Carrier and Wei, arXiv:cond-mat/0403409), while its gaps are usually too narrow, and its spin splittings have had only one test against measurement (Sakano et al., arXiv:1205.3005)."}, "notes": ["The bands, and so the gap, were made self-consistent with spin–orbit coupling, with no atom moved.", "The crystal has an inversion, which with time reversal keeps every level twofold, so no band's spins are split.", "The remaining notes are on the crystal's structure and ground state.", "r²SCAN puts Cu's and Ag's filled d levels too high, so such a compound's gap is typically 0.6 to 1.1 eV too narrow, and can close."], "structure": {"cell": {"a": 7.098, "b": 16.886, "c": 7.752, "beta": 90.57}, "sites": [["Y", "2e", 0.2336, 0.25, 0.0572], ["Y", "2e", 0.7623, 0.25, 0.5566], ["Y", "4f", 0.2544, 0.0876, 0.4423], ["Y", "4f", 0.2706, 0.5919, 0.0574], ["Cu", "4f", 0.1076, 0.0294, 0.7981], ["Se", "2e", 0.1128, 0.25, 0.399], ["Se", "2e", 0.8768, 0.25, 0.9015], ["Se", "4f", 0.1055, 0.083, 0.0936], ["Se", "4f", 0.1159, 0.5815, 0.4025], ["Se", "4f", 0.4223, 0.1761, 0.7468], ["Se", "4f", 0.4322, 0, 0.7489], ["Se", "4f", 0.4327, 0.6751, 0.7492]], "relaxed_in": "r²SCAN", "starting_structure": "a guess, made by putting other elements into another crystal's structure, and relaxing or resizing it with learned potentials"}, "values": {"r²SCAN_gap_without_the_coupling_eV": 0.92, "r²SCAN_gap_with_the_coupling_eV": 0.91, "valence_top_at": "Γ", "conduction_bottom_at": "Γ", "valence_spin_splitting_meV": 0, "valence_spin_splitting_coefficient_α_eV_Å": 0, "conduction_spin_splitting_meV": 0, "conduction_spin_splitting_coefficient_α_eV_Å": 0}, "ground_state": {"method": "r²SCAN", "program": "dft", "energy_above_hull_meV_per_atom": 22, "magnetic_order": "none"}, "notes_on_the_results": {"notes": ["Without the coupling, neither edge is a threefold level that lies clear of the other bands, so no split-off energy is given."]}, "run_times": {"this_property": ["r²SCAN+SOC single point with band energies (40 atoms, 16 k-points, with a search for the band edges over many further k-points): 2.5 min on 16 vCPUs (Intel Xeon)."]}}